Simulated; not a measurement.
{"formula": "Y4Sb2AsTe", "space_group": "P2/m", "property": "plasma frequency and Fermi velocity", "method": {"name": "r²SCAN+rVV10", "program": "The DFT code and BoltzTraP2 26.3.1", "known_error": "In our tests on 28 metals, its plasma frequencies missed the measured ones by 13% in the median and were mostly too high, most of all in the magnets Fe and FeSn, at 1.7 and 2.6 times the measured."}, "notes": ["BoltzTraP2 interpolated the bands from 686 irreducible k-points. The sums over the Fermi surface are at 300 K, without spin–orbit coupling. The plasma frequency is Drude's, unscreened. All electrons are taken to have one mean free path λ, which isn't calculated. Correlations that make electrons heavier are left out."], "values": {"plasma_frequency_eV": 3.66, "rms_fermi_velocity_1e5_m_per_s": 7.89, "resistivity_times_mean_free_path_1e-16_ohm_m2": 29.1, "lowest_plasma_frequency_eV": 3.58, "highest_plasma_frequency_eV": 3.72, "resistivity_times_mean_free_path_along_best_axis_1e-16_ohm_m2": 28.5, "resistivity_times_mean_free_path_along_worst_axis_1e-16_ohm_m2": 30.4}, "structure": {"cell": {"a": 7.435, "b": 4.291, "c": 7.464, "beta": 109.42}, "sites": [["Y", "2m", 0.2591, 0, 0.7646], ["Y", "2n", 0.2507, 0.5, 0.237], ["Sb", "1a", 0, 0, 0], ["Sb", "1f", 0, 0.5, 0.5], ["As", "1e", 0.5, 0.5, 0], ["Te", "1g", 0.5, 0, 0.5]], "relaxed_in": "r²SCAN+rVV10", "starting_structure": "a calculated one from the Alexandria database"}, "ground_state": {"method": "r²SCAN+rVV10", "program": "dft", "energy_above_hull_meV_per_atom": 35, "magnetic_order": "none"}, "notes_on_the_results": {"notes": ["The plasma frequency is 3.72 eV along b, 3.69 at 15° from [101] and 3.58 at 15° from [10−1], with a root mean square of 3.66. On their own k-mesh, these sums have 0.23 states per eV and atom at the Fermi level.", "The resistivity times λ is 28.5 × 10⁻¹⁶ Ω m² at 8° from [101], 28.6 along b and 30.4 at 8° from [10−1], with a harmonic mean of 29.1."]}, "run_times": {"this_property": ["r²SCAN+rVV10 single point with band energies, 5 runs (8 atoms, 224 k-points): from 8 s (bands at 275 k-points) to 17 s (bands at 686 k-points) on 16 vCPUs (AMD EPYC), summing to 60 s.", "BoltzTraP2, band interpolation and Boltzmann transport, 3 runs (8 atoms, 3 bands): from 5 s (686 irreducible k-points) to 7 s (100 irreducible k-points) on 4 vCPUs (Intel Xeon), summing to 18 s.", "Together these used 17 vCPU-minutes."]}}